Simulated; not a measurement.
{"formula": "NaSrP3O9", "space_group": "P-1", "property": "band gap under pressure", "method": {"name": "r²SCAN, from cells of slightly less and more volume with the shape and atoms relaxed, at 0 K", "program": "dft", "known_error": "In our tests of r²SCAN on nine mostly stiff crystals without moments, the gap's dE/d ln V was on average 1.0 eV from the measured one and its dE/dP 7 meV per GPa, though a soft crystal's error per GPa can be many times that."}, "notes": ["The remaining notes are on the crystal's structure and ground state.", "The gap in r²SCAN is typically 20 to 30% too narrow, by our tests."], "values": {"gap_slope_with_pressure_meV_per_GPa": 67.2, "gap_slope_with_log_volume_eV": -3.34, "least_direct_gap_slope_with_log_volume_eV": -3.61, "hydrostatic_bulk_modulus_GPa": 49.7}, "structure": {"cell": {"a": 6.826, "b": 7.158, "c": 7.733, "alpha": 83.95, "beta": 80.48, "gamma": 82.96}, "sites": [["Na", "2i", 0.0354, 0.1299, 0.1555], ["Sr", "2i", 0.4888, 0.769, 0.857], ["P", "2i", 0.1032, 0.6186, 0.2232], ["P", "2i", 0.2975, 0.8356, 0.4442], ["P", "2i", 0.3342, 0.2886, 0.7715], ["O", "2i", 0.1315, 0.3539, 0.6992], ["O", "2i", 0.147, 0.7642, 0.0726], ["O", "2i", 0.1615, 0.4152, 0.2], ["O", "2i", 0.1894, 0.6683, 0.3918], ["O", "2i", 0.2462, 0.8437, 0.6377], ["O", "2i", 0.2699, 0.0087, 0.3228], ["O", "2i", 0.3196, 0.1148, 0.8983], ["O", "2i", 0.416, 0.4436, 0.8423], ["O", "2i", 0.4683, 0.2444, 0.5868]], "relaxed_in": "r²SCAN", "starting_structure": "a calculated one from the Materials Project"}, "ground_state": {"method": "r²SCAN", "program": "dft", "energy_above_hull_meV_per_atom": 0, "band_gap_eV": 6.32, "magnetic_order": "none"}, "notes_on_the_results": {"notes": ["With 2% less and more volume (steps of 0.02 in ln V), and the shape and atoms relaxed, the pressure changes by +1.06 and −0.93 GPa, which is a bulk modulus of 49.7 GPa. Each 1% of volume changes a by 0.15%, b by 0.35% and c by 0.47%, and the angles too.", "The r²SCAN gap changes by +67 meV when squeezed and by −67 meV when stretched, so dE/d ln V is −3.34 eV and dE/dP is 67.2 meV per GPa.", "The least direct gap changes by +72 meV when squeezed and by −72 meV when stretched, so its dE/d ln V is −3.61 eV and its dE/dP is 72.7 meV per GPa."]}, "run_times": {"this_property": ["r²SCAN relaxation in a fixed cell, 11 runs (28 atoms, 120 k-points): from 38 s (7 steps) to 73 s (8 steps) on 16 vCPUs (AMD EPYC), summing to 9.7 min.", "r²SCAN single point with band energies, 3 runs (28 atoms, 36 k-points, bands at 78 k-points): 14 to 21 s each on 16 vCPUs (AMD EPYC), summing to 53 s.", "Together these used 2.8 vCPU-hours."]}}